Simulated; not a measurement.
{"formula": "CH4ON2", "space_group": "P-42_1m", "property": "refractive index and optical absorption", "method": {"name": "r²SCAN+rVV10 by independent particles, moved to HSE06's gap, without excitons, local fields, phonons or spin–orbit coupling", "program": "dft", "known_error": "In our tests on three crystals of molecules or rare-gas atoms the refractive index was 6 to 9% too high, partly because their relaxed cells are denser than the measured ones."}, "notes": ["Local fields, which are strong in a molecule or a molecular ion, would lower the index most along its bonds, and can halve the birefringence, though they hardly changed a carbonate's.", "The onsets rest on HSE06's gap, which is too narrow in such crystals, and leave out excitons, which lower a real edge and so take back much of that error, or reverse it. In our two tests, that gap lay 0.3 and 0.4 eV above the measured edge of absorption.", "The remaining notes are on the crystal's structure and ground state.", "In a crystal of molecules, the gap in r²SCAN+rVV10 was typically 35 to 45% narrower than by G₀W₀ in our tests."], "caution": "The crystal's structure or ground state is in some doubt; see the notes after the results.", "values": {"refractive_index_at_long_wavelengths": 1.56, "electronic_permittivity": 2.43, "refractive_index_at_589_nm": 1.57, "refractive_index_at_589_nm_by_polarisation": {"across c": 1.54, "along c": 1.64}, "birefringence_at_long_wavelengths": 0.102, "birefringence_at_589_nm": 0.105, "abbe_number": 54, "onset_of_direct_absorption_at_1_per_μm_eV": 7.03, "onset_above_band_gap_eV": 0.38, "onset_of_direct_absorption_at_10_per_μm_eV": 7.38, "direct_absorption_at_589_nm_per_μm": 0, "efficiency_of_an_ideal_solar_cell_0.5_μm_thick_by_direct_absorption_percent": 0.0}, "measured": ["Measured: refractive index 1.484 (at 589 nm, in the basal plane, mineralogical optical data).", "Measured: refractive index 1.603 (at 589 nm, along c, mineralogical optical data)."], "structure": {"cell": {"a": 5.465, "c": 4.654}, "sites": [["C", "2c", 0, 0.5, 0.1782], ["H", "4e", 0.1471, 0.6471, 0.5449], ["H", "4e", 0.2629, 0.7629, 0.2211], ["O", "2c", 0, 0.5, 0.9065], ["N", "4e", 0.1485, 0.6485, 0.3275]], "relaxed_in": "r²SCAN+rVV10", "starting_structure": "a measured one from the Crystallography Open Database"}, "ground_state": {"method": "r²SCAN+rVV10", "program": "dft", "energy_above_hull_meV_per_atom": 2, "magnetic_order": "none"}, "notes_on_the_results": {"notes": ["Every transition is moved up by 1.15 eV, which makes the least direct gap 6.65 eV, as in HSE06. That is also its band gap.", "The transition across r²SCAN+rVV10's least direct gap, at Γ, is forbidden or nearly so: its Kane energy 2|p|²/m is under 0.01 eV. The first transition at that point whose mean Kane energy is 1 eV or more lies 0.98 eV higher.", "Direct absorption that is under 1 per μm, but can still matter in a thick piece, begins at the least direct gap of 6.65 eV.", "Some polarisation reaches 1 per μm at 6.97 eV, and at 7.49 eV all of them do, a spread of 0.52 eV. By axis, it is first reached at 6.97 eV across c and 7.49 eV along c.", "Up to 14 eV, the mean ε₂, smoothed by 0.1 eV, has a peak of 4.9 at 8.1 eV.", "The remaining notes are on the crystal's structure and ground state.", "Learned potentials relaxed some other structures of this formula and put them higher, and DFT didn't calculate them, so one may still be lower."]}, "run_times": {"this_property": ["HSE06 single point with band energies (16 atoms, 36 k-points, bands at 4 k-points): 7 s on 16 vCPUs (AMD EPYC).", "r²SCAN+rVV10 single point with independent-particle optics (16 atoms, 108 k-points, 63 bands, k·p interpolation between the k-points): 23 s on 4 vCPUs (AMD EPYC).", "r²SCAN+rVV10 single point with independent-particle optics (16 atoms, 108 k-points, 1 k-point for the optics, 28 empty bands): 11 s on 4 vCPUs (AMD EPYC).", "Together these used 4.1 vCPU-minutes."]}}